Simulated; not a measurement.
{"formula": "C2H10Cl2N2O", "space_group": "P2_1/c", "property": "relaxed structure and formation energy", "method": {"name": "r²SCAN+rVV10", "program": "dft", "known_error": "On molecular and organic crystals with hydrogen in our tests, none with a Hubbard U, it put 14 formation energies 0.1 eV per atom below their measured enthalpies, and made volumes 5% too small, on average. Its competing phases and elements may have used any of our builds. Put on one zero, their energies agreed within 0.13 meV per atom in nine of ten, but about one magnetic run in fifty ended in another state."}, "notes": ["The hull is built from a list of measured and predicted phases of these elements, in the same method. Most of those were relaxed by a learned potential and then loosely by DFT, which in a few left the potential's cell as it was.", "The formation energy leaves out zero-point energy, which matters with so much hydrogen, and in our tests those of compounds rich in N–H bonds lay 0.06 to 0.19 eV per atom below their measured enthalpies.", "The cohesive energy is relative to free atoms, and not to free molecules.", "An organic compound can lie far above the hull and still keep, since its bonds change only over high barriers.", "The groups are judged by their atoms' distances, and leave out bonds to metals.", "A label such as C1 counts that element's sites, in the structure's order.", "The formation energy is relative to graphite, H₂ molecules, O₂ molecules, N₂ molecules and Cl₂ molecules.", "Our list of phases has no other structure of this formula, so none was compared.", "In a crystal of molecules, the gap in r²SCAN+rVV10 was typically 35 to 45% narrower than by G₀W₀ in our tests."], "values": {"formation_energy_eV_per_atom": -0.466, "energy_above_hull_meV_per_atom": 221, "cohesive_energy_eV_per_atom": 3.63, "band_gap_eV": 5.99, "gap_is_direct": true, "least_direct_gap_eV": 5.99, "density_g_per_cm3": 1.6, "volume_Å3_per_atom": 9.12, "magnetic_order": "none", "covalent_groups_of_non_metals_per_formula_unit": {"C2H10N2O": 1}, "dimensions_of_bonding": 0, "is_polar": false, "nearest_neighbours_Å": {"H–O": 0.98, "H–N": 1.04, "C–H": 1.09, "H–Cl": 1.95}, "neighbours": {"C1": "2 H at 1.09 Å (110° apart), 1 N at 1.50 Å and 1 C at 1.51 Å (N–C–C 111°)", "C2": "2 H at 1.09 Å (108° apart), 1 O at 1.43 Å and 1 C at 1.51 Å (O–C–C 111°)", "H1, H4, H5 and H9": "1 C at 1.09 Å", "H2, H6 and H8": "1 N at 1.04 to 1.05 Å, facing 1 Cl at 2.04 to 2.08 Å (N–H···Cl 160 to 163°)", "H3": "1 N at 1.06 Å, facing 1 Cl at 1.95 Å (N–H···Cl 171°)", "H7": "1 N at 1.05 Å, facing 1 O at 1.78 Å (N–H···O 144°)", "H10": "1 O at 0.98 Å, facing 1 Cl at 2.11 Å (O–H···Cl 163°)", "O": "1 H at 0.98 Å and 1 C at 1.43 Å", "N1": "3 H (1 at 1.04, 1 at 1.05 and 1 at 1.06 Å) and 1 N at 1.45 Å", "N2": "2 H at 1.05 Å (112° apart), 1 N at 1.45 Å and 1 C at 1.50 Å (N–N–C 111°)", "Cl1": "1 H at 1.95 Å", "Cl2": "3 H (1 at 2.06, 1 at 2.08 and 1 at 2.11 Å)"}, "lowest_mixture_of_other_formulas": [{"formula": "NH4Cl", "space_group": "P-43m", "share_of_atoms": 0.706, "formation_energy_eV_per_atom": -0.706, "structure_is_from": "the Materials Project"}, {"formula": "H2O", "space_group": "R-3", "share_of_atoms": 0.176, "formation_energy_eV_per_atom": -1.067, "structure_is_from": "the Materials Project"}, {"formula": "C", "share_of_atoms": 0.118}], "energy_above_that_mixture_meV_per_atom": 221}, "measured": ["Measured at 150 K: a = 10.237 Å, b = 8.416 Å, c = 7.511 Å and β = 103.21° (Turgut et al., Acta Crystallographica C, 2005; COD 2014782). The relaxed volume is 1.6% smaller. In the measured cell, the relaxed fractional coordinates put every atom but H within 0.04 Å of its measured place, and every H within 0.21 Å. A measured place of H is often rough, above all where it was found with X-rays, which hardly see H and put it too near the atom that it is bonded to.", "Measured: volume 9.26 Å³/atom (150 K, diffraction)."], "structure": {"cell": {"a": 10.188, "b": 8.414, "c": 7.427, "beta": 103.14}, "sites": [["C", "4e", 0.1961, 0.0381, 0.0726], ["C", "4e", 0.2822, 0.1146, 0.9562], ["H", "4e", 0.1168, 0.1191, 0.0919], ["H", "4e", 0.1243, 0.0199, 0.3937], ["H", "4e", 0.1394, 0.6661, 0.8085], ["H", "4e", 0.1515, 0.5719, 0.5088], ["H", "4e", 0.2202, 0.1213, 0.8156], ["H", "4e", 0.2565, 0.6019, 1.0022], ["H", "4e", 0.3262, 0.0946, 0.3335], ["H", "4e", 0.3476, 0.5945, 0.7483], ["H", "4e", 0.3709, 0.0426, 0.9518], ["H", "4e", 0.4101, 0.2343, 0.6013], ["O", "4e", 0.3207, 0.2277, 0.5177], ["N", "4e", 0.1943, 0.5673, 0.8762], ["N", "4e", 0.2784, 0.5042, 0.7606], ["Cl", "4e", 0.0353, 0.6719, 0.1497], ["Cl", "4e", 0.4235, 0.6889, 0.1922]], "relaxed_in": "r²SCAN+rVV10", "before_relaxation": {"source": "a measured one from the Crystallography Open Database", "space_group": "P2_1/c", "cell": {"a": 10.237, "b": 8.416, "c": 7.511, "beta": 103.21}, "sites": [["C", "4e", 0.1955, 0.0394, 0.0759], ["C", "4e", 0.2818, 0.1122, 0.9595], ["H", "4e", 0.125, 0.1121, 0.0902], ["H", "4e", 0.1354, 0.0063, 0.3918], ["H", "4e", 0.1486, 0.6504, 0.821], ["H", "4e", 0.1543, 0.5541, 0.5232], ["H", "4e", 0.2242, 0.1167, 0.8355], ["H", "4e", 0.2467, 0.5947, 0.9796], ["H", "4e", 0.3209, 0.074, 0.3197], ["H", "4e", 0.3402, 0.5839, 0.7511], ["H", "4e", 0.3584, 0.0456, 0.9586], ["H", "4e", 0.3969, 0.236, 0.589], ["O", "4e", 0.3215, 0.23, 0.5183], ["N", "4e", 0.1942, 0.5663, 0.8766], ["N", "4e", 0.2783, 0.5047, 0.7614], ["Cl", "4e", 0.0375, 0.671, 0.1525], ["Cl", "4e", 0.4229, 0.6891, 0.1883]]}}, "notes_on_the_results": {"notes": ["DFT reaches this structure both by itself and after a learned potential has taken the relaxation's first steps. No distortion of lower symmetry was looked for, except any that an order of spins or orbitals brings, so the crystal may be unstable against one.", "The strongest bonds, judged by their lengths, form separate C₂H₁₀ON₂ groups and single Cl atoms, and the shortest contact between those is H–O at 1.78 Å. That joins two of one kind of part, and not parts of different kinds. Between atoms other than H it is O–N at 2.70 Å.", "The relaxed crystal is itself among the listed phases, and the Materials Project or the COD lists a sample in its space group.", "No moments survive from a start with parallel spins.", "The band gap is direct, at Γ."]}, "run_times": {"relaxation_and_ground_state": ["The learned potential PET-MAD, first guess at the structure, which DFT may not use (68 atoms): 20 s on 4 vCPUs (Intel Xeon).", "r²SCAN+rVV10 single point, 2 runs (68 atoms, 18 k-points, spin-polarised): 10 to 11 s each on 16 vCPUs (AMD EPYC).", "r²SCAN+rVV10 relaxation, 4 runs (68 atoms): from 10 s (12 k-points, 5 steps) to 21 s (18 k-points, 10 steps) on 16 vCPUs (AMD EPYC), summing to 58 s.", "r²SCAN+rVV10 single point with band energies, 2 runs (68 atoms, 18 k-points): 25 s (bands at 68 k-points) and 25 s (bands at 11 k-points) on 16 vCPUs (Intel Xeon).", "Together these used 36 vCPU-minutes."]}}